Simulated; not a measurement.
{"formula": "LaInTeO6", "space_group": "P312", "property": "band gap", "method": {"name": "HSE06, without phonons or spin–orbit coupling, but for the values that name the coupling", "program": "dft"}, "notes": ["HSE06's band edges were sought on its k-mesh, at points where the ground state's bands lie at or near their edges, and where its own levels pointed to a narrower gap. So a place that symmetry doesn't fix is usually taken from those bands, and is only rough.", "The change that spin–orbit coupling makes to the gap is from HSE06 made self-consistent with it.", "Coordinates of k are in the reciprocal axes of the conventional cell."], "structure": {"cell": {"a": 5.402, "c": 5.137}, "sites": [["La", "1a", 0, 0, 0], ["In", "1d", "1/3", "2/3", 0.5], ["Te", "1f", "2/3", "1/3", 0.5], ["O", "6l", 0.38, 0.0317, 0.7144]], "relaxed_in": "r²SCAN", "starting_structure": "a calculated one from the Alexandria database"}, "values": {"band_gap_eV": 4.68, "gap_type": "indirect", "valence_top_at": "near k = (0.23, 0, 0)", "conduction_bottom_at": "Γ", "least_direct_gap_eV": 4.77, "least_direct_gap_at": "Γ", "band_gap_with_spin_orbit_eV": 4.67, "least_direct_gap_with_spin_orbit_eV": 4.76}, "ground_state": {"method": "r²SCAN", "program": "dft", "energy_above_hull_meV_per_atom": 13, "band_gap_eV": 3.6, "band_gap_with_spin_orbit_eV": 3.59, "magnetic_order": "none"}, "notes_on_the_results": {"on_the_method": {"known_error": "In our tests on crystals other than halides to which it gave 4 to 6 eV, HSE06 missed 14 measured band gaps by 0.4 eV on average, nearly always too narrow, and 28 edges of absorption by as much, either way."}}, "run_times": {"this_property": ["HSE06 single point with band energies, 2 runs (9 atoms): 13 s (36 k-points, bands at 1 k-point) and 19 s (4×4×4 k-mesh, bands at 2 k-points) on 16 vCPUs (AMD EPYC).", "HSE06+SOC single point with band energies (9 atoms, 36 k-points, bands at 1 k-point): 68 s on 16 vCPUs (AMD EPYC).", "Together these used 27 vCPU-minutes."]}}